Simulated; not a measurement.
{"formula": "Bi2SnSe4", "space_group": "R-3m", "property": "refractive index and optical absorption", "method": {"name": "r²SCAN with spin–orbit coupling, by independent particles, with the shift that would give HSE06's gap without the coupling, and without excitons, local fields or phonons", "program": "dft"}, "notes": ["Optical spectrum by independent particles, in the DFT code with r²SCAN and spin–orbit coupling, on the structure that r²SCAN+rVV10 relaxed, without excitons, local fields or phonons. Each transition is smeared by 0.1 eV, which limits how well an onset is placed.", "The remaining notes are on the crystal's structure and ground state.", "The ground state's two gaps alone don't show whether spin–orbit coupling has inverted the bands.", "Without spin–orbit coupling, the gap in r²SCAN+rVV10 of a compound of Pb, Bi or Po can be far wider than the real one, as it is in PbTe and Bi₂Te₃.", "With spin–orbit coupling a gap in r²SCAN+rVV10 is usually too narrow, unless the bands are inverted, so it needn't be nearer the real one than the gap without."], "caution": "Some of these results are doubtful; see the notes after them.", "values": {"refractive_index_at_589_nm": null, "onset_of_direct_absorption_at_1_per_μm_eV": null}, "structure": {"cell": {"a": 4.168, "c": 39.7}, "sites": [["Bi", "6c", 0, 0, 0.4265], ["Sn", "3a", 0, 0, 0], ["Se", "6c", 0, 0, 0.1318], ["Se", "6c", 0, 0, 0.2892]], "relaxed_in": "r²SCAN+rVV10", "starting_structure": "a calculated one, made by putting other elements into a structure from the Materials Project or the Crystallography Open Database and relaxing it with the learned potential PET-OMat"}, "ground_state": {"method": "r²SCAN+rVV10", "program": "dft", "energy_above_hull_meV_per_atom": 10, "magnetic_order": "none"}, "notes_on_the_results": {"notes": ["Since the unshifted direct gap with the coupling is so narrow, none of the figures in these notes is given as a value.", "Every transition is moved up by 0.14 eV, which without the coupling would make the least direct gap 0.74 eV, as in HSE06. The coupling narrows r²SCAN's least direct gap by 0.49 eV, to 0.11 eV, which the shift makes 0.25 eV. It narrows r²SCAN's band gap by 0.50 eV, and the same change turns the 0.74 eV in HSE06 into 0.24 eV.", "Averaged over polarisations, absorption reaches 1 per μm (10⁴ cm⁻¹) at 0.49 eV, which is 0.25 eV above the band gap of 0.24 eV, and 10 per μm at 0.95 eV. At 589 nm (2.10 eV) it is 53 per μm.", "Some polarisation reaches 1 per μm at 0.46 eV, and at 0.59 eV all of them do, a spread of 0.13 eV. By axis, it is first reached at 0.46 eV across c and 0.59 eV along c.", "Up to 7 eV, the mean ε₂ has peaks of 24 at 1.8 eV and 29 at 2.6 eV.", "With the ions held, the mean permittivity is 26.64 in the static limit, for a long-wave index of 5.16 and a birefringence of 0.423. At 589 nm the mean refractive index is 4.37 (4.38 across c and 4.36 along c), with a birefringence of 0.028. That photon's energy lies above the direct gap, so the index there is the real part of a complex one, and can change fast with the wavelength. The mean index doesn't rise from 656 nm to 486, where it is 4.71 and 4.55, so it has no Abbe number.", "Sunlight (AM1.5G) offers 69.0 mA/cm² above the band gap of 0.24 eV, of which a film 500 nm thick on a mirror, with no reflection at its front, absorbs 66.5. With only the radiative loss of a perfect absorber with that gap, the film's efficiency would be 2.5%.", "Without the coupling, by the same functional and shift, absorption would reach 1 per μm at 1.10 eV, which is 0.36 eV above its band gap of 0.74 eV; the spread between polarisations would be 0.10 eV; at 589 nm the absorption would be 42 per μm and the index 5.56; the film's efficiency would be 19.6%.", "Local fields would lower the index and the absorption most for light polarised perpendicular to its layers. The shift exceeds the unshifted direct gap with the coupling, so the strength of the absorption near the edge is uncertain. With the coupling the unshifted direct gap is under 0.15 eV. In this sum one k-point at so narrow a gap stands for its whole cell of the mesh, or is missed, so the absorption near the edge and the permittivity can be out several times over."], "on_the_method": {"known_error": "Our tests don't cover a spectrum that fails its checks."}}, "run_times": {"this_property": ["r²SCAN single point, 2 runs (7 atoms): 8 s (64 k-points) and 8 s (196 k-points) on 4 vCPUs (AMD EPYC).", "r²SCAN single point with band energies, 3 runs (7 atoms, 128 k-points): from 11 s (bands at 7 k-points) to 21 s (bands at 89 k-points) on 4 vCPUs (AMD EPYC), summing to 45 s.", "HSE06 single point with band energies (7 atoms, 100 k-points, bands at 6 k-points): 25 s on 16 vCPUs (AMD EPYC).", "r²SCAN+SOC single point with band energies (7 atoms, 100 k-points, with a search for the band edges over many further k-points): 14 s on 16 vCPUs (AMD EPYC).", "r²SCAN+SOC ground state and band symmetries (7 atoms, 6×6×6 k-mesh): 31 s on 16 vCPUs (AMD EPYC).", "r²SCAN+SOC single point with independent-particle optics (7 atoms, 256 k-points, 6,912-point k-mesh for the optics, 72 empty bands): 32 min on 16 vCPUs (AMD EPYC).", "r²SCAN single point with independent-particle optics (7 atoms, 256 k-points, 6,912-point k-mesh for the optics, 36 empty bands): 2.2 min on 16 vCPUs (AMD EPYC).", "r²SCAN single point with independent-particle optics (7 atoms, 196 k-points, 36 empty bands): 4.7 min on 4 vCPUs (AMD EPYC).", "Together these used 9.8 vCPU-hours."]}}